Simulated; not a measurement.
{"formula": "NaCo2(SO3)2(OH)·H2O", "space_group": "P-1", "property": "orbital make-up of the electronic states", "method": {"name": "r²SCAN+U+rVV10 (U = 2.3 eV on Co), with Löwdin's projections of the states", "program": "our DFT code", "known_error": "In our tests on eleven compounds of Cr to Ni, VASP's U, which acts on other orbitals than our DFT code's, gave the d states 1 to 9 points more of the valence edge, in one made the lowest empty state another band's, and moved the d states' centre up by up to 0.4 eV and the anion's p down by up to 0.6 in the five where those were compared, while another choice of orbitals often changes a share by 10 to 60% of itself."}, "notes": ["Our DFT code projects the states on free atoms' orbitals, made orthogonal by Löwdin's method, and our own script averages over energy, so counts and shares are approximate.", "A shell's centre is the mean energy of the middle 80% of its filled states, over all its element's atoms, and its marks are the means around their 10% and 90% points. Its count includes its share of the bonds, so a formally empty shell has one too.", "What a shell has below the lowest energy that is counted, as in the 2s bands of N, O and F, is left out, so its count can be short.", "Energies are from the valence-band top, and states are counted down to −12 eV. A shell may have gaps between its marks, so its centre is a mean and needn't be a level. Weight in a distant band can pull a mark far out, and the centre too.", "The U lowers the filled states of the shell that it acts on and raises the empty ones, so these figures depend on its size.", "The shares of the highest filled and the lowest empty state are means over any states that are degenerate with them. Those within 0.3 eV can differ, since a flatter band nearby can outweigh that state.", "The rest of the states lies in shells that aren't named, such as most elements' outer s, or in no orbital, as between the atoms. Most metals' empty p shells aren't projected on, so their neighbours' counts and shares take in part of that weight.", "The remaining notes are on the crystal's structure and ground state.", "In our tests on oxides, the gap in r²SCAN with a U missed measured ones by 0.5 eV on average, and was about as often too wide as too narrow.", "r²SCAN+U+rVV10 can choose the wrong magnetic order, or give one to a crystal that really has none."], "caution": "The crystal's structure or ground state is in some doubt; see the notes after the results.", "values": {"filled_shells": {"Co 3d": {"electrons_per_atom": 7.2, "centre_eV": -2.51, "lower_mark_eV": -5.4, "upper_mark_eV": -0.4}, "H 1s": {"electrons_per_atom": 0.3, "centre_eV": -7.75, "lower_mark_eV": -8.9, "upper_mark_eV": -4.8}, "S 3p": {"electrons_per_atom": 2.1, "centre_eV": -5.63, "lower_mark_eV": -7.8, "upper_mark_eV": -0.9}, "O 2p": {"electrons_per_atom": 5.0, "centre_eV": -4.18, "lower_mark_eV": -8.0, "upper_mark_eV": -1.3}}, "shares_within_0.3_eV_of_the_valence_band_top_percent": {"Co 3d": 47, "O 2p": 39, "S 3p": 7, "the rest": 8}, "shares_within_0.3_eV_of_the_conduction_band_bottom_percent": {"Co 3d": 95, "O 2p": 3, "S 3p": 1, "the rest": 2}, "shares_of_the_highest_filled_state_percent": {"O 2p": 42, "Co 3d": 38, "S 3p": 10, "the rest": 10}, "shares_of_the_lowest_empty_state_percent": {"Co 3d": 93, "O 2p": 2, "S 3p": 1, "the rest": 3}}, "structure": {"cell": {"a": 6.283, "b": 7.711, "c": 8.779, "alpha": 100.19, "beta": 109.44, "gamma": 112.18}, "sites": [["Na", "2i", 0.0752, 0.1807, 0.4131], ["Co", "1a", 0, 0, 0], ["Co", "1d", 0.5, 0, 0], ["Co", "2i", 0.3169, 0.8293, 0.3085], ["H", "2i", 0.0519, 0.5541, 0.771], ["H", "2i", 0.1147, 0.7116, -0.0029], ["H", "2i", 0.2002, 0.4495, 0.2258], ["S", "2i", 0.2527, 0.2573, 0.7993], ["S", "2i", 0.4352, 0.6938, 0.6531], ["O", "2i", 0.0172, 0.8359, 0.351], ["O", "2i", 0.09, 0.5135, 0.201], ["O", "2i", 0.2107, 0.8519, 0.0695], ["O", "2i", 0.2289, 0.0791, 0.8672], ["O", "2i", 0.2891, 0.2565, 0.2308], ["O", "2i", 0.3186, 0.741, 0.7727], ["O", "2i", 0.4121, 0.2592, 0.702], ["O", "2i", 0.4717, 0.8581, 0.5716]], "relaxed_in": "r²SCAN+U+rVV10 (U = 2.3 eV on Co)", "starting_structure": "a measured one from the Crystallography Open Database"}, "ground_state": {"method": "r²SCAN+U+rVV10", "program": "our DFT code", "energy_above_hull_meV_per_atom": 78, "magnetic_order": "ferrimagnetic"}, "notes_on_the_results": {"notes": ["The remaining notes are on the crystal's structure and ground state.", "One compound that might be among its lowest competing phases, Co₉S₈ (structure by analogy, space group C222, with 34 atoms in its primitive cell), went uncalculated, so the energy above the hull may be too low.", "Its opposed Co moments are equal, as in an antiferromagnet, and it counts as ferrimagnetic only because no symmetry relates their sites.", "The electrons with a U may settle in several states, and this is the lowest that a search found in this cell."]}, "run_times": {"this_property": ["Our DFT code, r²SCAN+U+rVV10 single point with density of states (32 atoms, 80 k-points, 693-point k-mesh for the density of states, spin-polarised): 4.0 min on 16 vCPUs (AMD EPYC)."]}}